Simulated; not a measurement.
{"formula": "In6GaSn", "space_group": "P-1", "property": "plasma frequency and Fermi velocity", "method": {"name": "r²SCAN", "program": "The DFT code and BoltzTraP2 26.3.1", "known_error": "In our tests on 28 metals, its plasma frequencies missed the measured ones by 13% in the median and were mostly too high, most of all in the magnets Fe and FeSn, at 1.7 and 2.6 times the measured."}, "notes": ["BoltzTraP2 interpolated the bands from 11902 irreducible k-points. The sums over the Fermi surface are at 300 K, without spin–orbit coupling. The plasma frequency is Drude's, unscreened. All electrons are taken to have one mean free path λ, which isn't calculated. Correlations that make electrons heavier are left out.", "The remaining notes are on the crystal's structure and ground state.", "r²SCAN puts grey tin, the reference for Sn, about 0.1 eV per atom too far below white tin, the metal (against the real difference in Mehl et al., arXiv:2010.07168). So a metal's formation energy can be about 0.1 eV too high for each Sn atom, as our fit to measured intermetallics also finds, with a wide scatter. That changes its energy above the hull only where elemental Sn is a competing phase."], "values": {"plasma_frequency_eV": 8.59, "rms_fermi_velocity_1e5_m_per_s": 13.3, "resistivity_times_mean_free_path_1e-16_ohm_m2": 9.27, "lowest_plasma_frequency_eV": 8.05, "highest_plasma_frequency_eV": 9.03, "resistivity_times_mean_free_path_along_best_axis_1e-16_ohm_m2": 8.42, "resistivity_times_mean_free_path_along_worst_axis_1e-16_ohm_m2": 10.4}, "structure": {"cell": {"a": 4.433, "b": 5.45, "c": 8.804, "alpha": 98.77, "beta": 93.87, "gamma": 98.04}, "sites": [["In", "2i", 0.2391, 0.506, 0.8808], ["In", "2i", 0.2547, 0.4972, 0.3729], ["In", "2i", 0.5015, 1.0076, 0.7669], ["Ga", "1a", 0, 0, 0], ["Sn", "1b", 0, 0, 0.5]], "relaxed_in": "r²SCAN", "starting_structure": "a calculated one from the Alexandria database"}, "ground_state": {"method": "r²SCAN", "program": "dft", "energy_above_hull_meV_per_atom": 57, "magnetic_order": "none"}, "notes_on_the_results": {"notes": ["The plasma frequency is 9.03 eV at 26° from [111], 8.67 at 23° from [10−1] and 8.05 at 13° from [1−11], with a root mean square of 8.59. On their own k-mesh, these sums have 0.42 states per eV and atom at the Fermi level.", "The resistivity times λ is 8.42 × 10⁻¹⁶ Ω m² at 27° from [111], 9.20 at 26° from [10−1] and 10.4 at 9° from [1−11], with a harmonic mean of 9.27."]}, "run_times": {"this_property": ["r²SCAN single point with band energies, 15 runs (8 atoms, 240 k-points): from 9 s (bands at 320 k-points) to 51 s (bands at 1,984 k-points) on 16 vCPUs (AMD EPYC), summing to 8.0 min.", "BoltzTraP2, band interpolation and Boltzmann transport, 3 runs (8 atoms): from 14 s (8 bands, 190 irreducible k-points) to 25 s (9 bands, 1,446 irreducible k-points) on 4 vCPUs (AMD EPYC), summing to 57 s.", "BoltzTraP2, band interpolation and Boltzmann transport, 2 runs (8 atoms): 44 s (8 bands, 4,178 irreducible k-points) and 6.2 min (9 bands, 11,902 irreducible k-points) on 32 vCPUs (Intel Xeon).", "Together these used 5.9 vCPU-hours."]}}